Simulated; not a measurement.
{"formula": "CuAl", "space_group": "Cm", "property": "orbital make-up of the electronic states", "method": {"name": "r²SCAN, with Löwdin's projections of the states", "program": "our DFT code", "known_error": "In our tests on 61 crystals, our DFT code and VASP agreed within 0.05 eV on a centre and 1 point on a share nine times in ten, but another choice of orbitals often changes a share by 10 to 60% of itself, and typically moves a centre by 0.1 eV, or by 0.3 for an early metal's d and 0.7 for a metal's p."}, "notes": ["Our DFT code projects the states on free atoms' orbitals, made orthogonal by Löwdin's method, and our own script averages over energy, so counts and shares are approximate.", "A shell's centre is the mean energy of the middle 80% of its filled states, over all its element's atoms, and its marks are the means around their 10% and 90% points. Its count includes its share of the bonds, so a formally empty shell has one too.", "Energies are from the Fermi level, and states are counted down to −12 eV, or −17 for Al 3p. A shell may have gaps between its marks, so its centre is a mean and needn't be a level. Weight in a distant band can pull a mark far out, and the centre too.", "Densities of states are of both spins, and are converged to about 5%, except beside narrow peaks and in dips. Those at the Fermi level are averaged over about 0.1 eV, so beside a steep edge they take in its tail."], "caution": "Some of these results are doubtful; see the notes after them.", "values": {"filled_shells": {"Cu 3d": {"electrons_per_atom": 9.7, "centre_eV": -4.24, "lower_mark_eV": -5.4, "upper_mark_eV": -3.1}, "Al 3p": {"electrons_per_atom": 2.5, "centre_eV": -4.76, "lower_mark_eV": -9.0, "upper_mark_eV": -1.2}}, "states_at_the_fermi_level_per_eV_per_atom": 0.19, "mean_states_per_eV_per_atom_in_ranges_from_the_fermi_level": {"−1.5 to 0 eV": 0.22, "−0.3 to 0 eV": 0.15, "0 to 0.3 eV": 0.24, "0 to 1.5 eV": 0.33}, "shares_at_the_fermi_level_percent": {"Al 3p": 35, "Cu 3d": 16, "the rest": 50}, "states_at_the_fermi_level_per_eV_per_atom_of_its_element": {"Cu 3d": 0.062, "Al 3p": 0.13}}, "structure": {"cell": {"a": 9.355, "b": 2.772, "c": 6.288, "beta": 105.08}, "sites": [["Cu", "2a", 0, 0, 0], ["Cu", "2a", 0.0716, 0, 0.6037], ["Cu", "2a", 0.3852, 0, 0.271], ["Al", "2a", 0.3609, 0, 0.6701], ["Al", "2a", 0.6626, 0, 0.3267], ["Al", "2a", 0.7174, 0, 0.9316]], "relaxed_in": "r²SCAN", "starting_structure": "a calculated one from the Alexandria database"}, "ground_state": {"method": "r²SCAN", "program": "our DFT code", "energy_above_hull_meV_per_atom": 67, "magnetic_order": "none"}, "notes_on_the_results": {"notes": ["Within 1.5 eV of the Fermi level the density of states, per eV and atom and averaged over about 0.1 eV, is highest (0.39) at +1.20 eV. Within 1.5 eV of the Fermi level it is lowest (0.15) at −0.20 eV.", "The rest of the states lies in shells that aren't named, such as most elements' outer s, or in no orbital, as between the atoms. At the Fermi level it is so large that the named shells are a poor description. Most metals' empty p shells aren't projected on, so their neighbours' counts and shares take in part of that weight.", "The remaining notes are on the crystal's structure and ground state.", "The crystal lies 67 meV per atom above another structure of this formula, a measured one (COD 9017528) in space group C2/m."]}, "run_times": {"this_property": ["Our DFT code, r²SCAN single point with density of states (6 atoms, 1,014 k-points, 6,875-point k-mesh for the density of states): 44 s on 16 vCPUs (AMD EPYC)."]}}